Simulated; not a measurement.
{"series": "The ions of LaBr₃₋ₙ(NH2)ₙ, in the gas", "what_changes": "the number of Br ligands that NH2 replaces, n", "about": "These values are gathered from the members' own records, and the series may have further members that aren't given here. A pair of members is compared in the methods that have both. The methods disagree on it if two put it in opposite orders, each by more than any stated margin, and it's otherwise too close to tell if one is within that margin. Signs are counted likewise. A percentage is null where the mean size is within the margin. Agreement between methods doesn't show that they're right.", "quantities": [{"quantity": "the vertical ionisation energy, in eV", "methods_and_checks": ["Single points in PySCF, in a triple-zeta basis with diffuse functions (quadruple zeta for CCSD(T)), on ωB97X-D3(BJ) structures, with a shared spin–orbit shift and, unless the value is vertical, zero-point energy. A member may never have been made. The check that follows covers only the members that are marked as within it. On 24 measured vertical ionisation energies of transition metals' compounds (d⁰ and d¹⁰ halides and oxides, metallocenes and two carbonyls), ωB97M-V is off by a mean of 0.22 eV (2.3%), which passes the limit of 5% that was set beforehand, as do its trends."], "members": [{"member": "LaBr3", "note": "It's within the check.", "ωB97M-V": 10.49, "PBE0-D3(BJ)": 9.96, "r²SCAN-D4": 9.69, "B2GP-PLYP-D3(BJ)": 10.43, "CCSD(T)": 10.52}, {"member": "LaBr2(NH2)", "ωB97M-V": 9.65, "PBE0-D3(BJ)": 9.32, "r²SCAN-D4": 9.07, "B2GP-PLYP-D3(BJ)": 9.59, "CCSD(T)": 9.66}, {"member": "La(NH2)3", "ωB97M-V": 8.41, "PBE0-D3(BJ)": 7.75, "r²SCAN-D4": 7.42, "B2GP-PLYP-D3(BJ)": 8.11, "CCSD(T)": 8.34}], "agreement": {"margin": 0.05, "all methods": {"on_each_member's_sign": {"agree": 3, "disagree": 0}, "on_each_pair's_order": {"agree": 3, "disagree": 0}}, "PBE0-D3(BJ) against ωB97M-V": {"on_each_member's_sign": {"agree": 3, "disagree": 0}, "on_each_pair's_order": {"agree": 3, "disagree": 0}, "mean_difference": -0.507, "mean_absolute_difference_as_percent_of_the_mean_size": 5.3, "mean_absolute_difference_in_changes_between_members_as_percent_of_their_mean_size": 15.9}, "r²SCAN-D4 against ωB97M-V": {"on_each_member's_sign": {"agree": 3, "disagree": 0}, "on_each_pair's_order": {"agree": 3, "disagree": 0}, "mean_difference": -0.79, "mean_absolute_difference_as_percent_of_the_mean_size": 8.3, "mean_absolute_difference_in_changes_between_members_as_percent_of_their_mean_size": 19.7}, "B2GP-PLYP-D3(BJ) against ωB97M-V": {"on_each_member's_sign": {"agree": 3, "disagree": 0}, "on_each_pair's_order": {"agree": 3, "disagree": 0}, "mean_difference": -0.14, "mean_absolute_difference_as_percent_of_the_mean_size": 1.5, "mean_absolute_difference_in_changes_between_members_as_percent_of_their_mean_size": 11.5}, "CCSD(T) against ωB97M-V": {"on_each_member's_sign": {"agree": 3, "disagree": 0}, "on_each_pair's_order": {"agree": 3, "disagree": 0}, "mean_difference": -0.01, "mean_absolute_difference_as_percent_of_the_mean_size": 0.4, "mean_absolute_difference_in_changes_between_members_as_percent_of_their_mean_size": 4.8}}}, {"quantity": "the adiabatic ionisation energy, in eV", "methods_and_checks": ["Single points in PySCF, in a triple-zeta basis with diffuse functions (quadruple zeta for CCSD(T)), on ωB97X-D3(BJ) structures, with a shared spin–orbit shift and, unless the value is vertical, zero-point energy. A member may never have been made. Each ion has the lowest form that any start reached. Other isomers weren't searched for, and may lie lower. The check that follows covers only the members that are marked as within it. On 23 measured adiabatic ionisation energies of transition metals' compounds (small oxides, carbonyls, Cp compounds and three monofluorides), ωB97M-V is off by a mean of 0.22 eV (2.9%), which passes the limit of 5% that was set beforehand, as do its trends."], "members": [{"member": "LaBr3", "ωB97M-V": 9.47, "PBE0-D3(BJ)": 9.31, "r²SCAN-D4": 9.28, "B2GP-PLYP-D3(BJ)": 9.44, "CCSD(T)": 9.55}, {"member": "LaBr2(NH2)", "ωB97M-V": 8.7, "PBE0-D3(BJ)": 8.5, "r²SCAN-D4": 8.38, "B2GP-PLYP-D3(BJ)": 8.65, "CCSD(T)": 8.73}, {"member": "La(NH2)3", "ωB97M-V": 7.63, "PBE0-D3(BJ)": 7.38, "r²SCAN-D4": 7.22, "B2GP-PLYP-D3(BJ)": 7.59, "CCSD(T)": 7.67}], "agreement": {"margin": 0.05, "all methods": {"on_each_member's_sign": {"agree": 3, "disagree": 0}, "on_each_pair's_order": {"agree": 3, "disagree": 0}}, "PBE0-D3(BJ) against ωB97M-V": {"on_each_member's_sign": {"agree": 3, "disagree": 0}, "on_each_pair's_order": {"agree": 3, "disagree": 0}, "mean_difference": -0.203, "mean_absolute_difference_as_percent_of_the_mean_size": 2.4, "mean_absolute_difference_in_changes_between_members_as_percent_of_their_mean_size": 4.9}, "r²SCAN-D4 against ωB97M-V": {"on_each_member's_sign": {"agree": 3, "disagree": 0}, "on_each_pair's_order": {"agree": 3, "disagree": 0}, "mean_difference": -0.307, "mean_absolute_difference_as_percent_of_the_mean_size": 3.6, "mean_absolute_difference_in_changes_between_members_as_percent_of_their_mean_size": 12.0}, "B2GP-PLYP-D3(BJ) against ωB97M-V": {"on_each_member's_sign": {"agree": 3, "disagree": 0}, "on_each_pair's_order": {"agree": 3, "disagree": 0}, "mean_difference": -0.04, "mean_absolute_difference_as_percent_of_the_mean_size": 0.5, "mean_absolute_difference_in_changes_between_members_as_percent_of_their_mean_size": 1.1}, "CCSD(T) against ωB97M-V": {"on_each_member's_sign": {"agree": 3, "disagree": 0}, "on_each_pair's_order": {"agree": 3, "disagree": 0}, "mean_difference": 0.05, "mean_absolute_difference_as_percent_of_the_mean_size": 0.6, "mean_absolute_difference_in_changes_between_members_as_percent_of_their_mean_size": 2.7}}}, {"quantity": "the adiabatic electron affinity, in eV", "methods_and_checks": ["Single points in PySCF, in a triple-zeta basis with diffuse functions (quadruple zeta for CCSD(T)), on ωB97X-D3(BJ) structures, with a shared spin–orbit shift and, unless the value is vertical, zero-point energy. A member may never have been made. Each ion has the lowest form that any start reached. Other isomers weren't searched for, and may lie lower. The check that follows covers only the members that are marked as within it. On 36 measured adiabatic electron affinities of transition metals' compounds (mostly oxides and carbonyls, with only two halides), ωB97M-V is off by a mean of 0.20 eV (9.8%), which passes the limit of 12% that was set beforehand, as do its trends."], "members": [{"member": "LaBr3", "ωB97M-V": 1.57, "PBE0-D3(BJ)": 1.65, "r²SCAN-D4": 1.7, "B2GP-PLYP-D3(BJ)": 1.65, "CCSD(T)": 1.71}, {"member": "LaBr2(NH2)", "ωB97M-V": 0.97, "PBE0-D3(BJ)": 1.08, "r²SCAN-D4": 1.1, "B2GP-PLYP-D3(BJ)": 1.08, "CCSD(T)": 1.14}, {"member": "La(NH2)3", "ωB97M-V": 0.13, "PBE0-D3(BJ)": 0.27, "r²SCAN-D4": 0.28, "B2GP-PLYP-D3(BJ)": 0.26, "CCSD(T)": 0.32}], "agreement": {"margin": 0.05, "all methods": {"on_each_member's_sign": {"agree": 3, "disagree": 0}, "on_each_pair's_order": {"agree": 3, "disagree": 0}}, "PBE0-D3(BJ) against ωB97M-V": {"on_each_member's_sign": {"agree": 3, "disagree": 0}, "on_each_pair's_order": {"agree": 3, "disagree": 0}, "mean_difference": 0.11, "mean_absolute_difference_as_percent_of_the_mean_size": 12.4, "mean_absolute_difference_in_changes_between_members_as_percent_of_their_mean_size": 4.2}, "r²SCAN-D4 against ωB97M-V": {"on_each_member's_sign": {"agree": 3, "disagree": 0}, "on_each_pair's_order": {"agree": 3, "disagree": 0}, "mean_difference": 0.137, "mean_absolute_difference_as_percent_of_the_mean_size": 15.4, "mean_absolute_difference_in_changes_between_members_as_percent_of_their_mean_size": 1.4}, "B2GP-PLYP-D3(BJ) against ωB97M-V": {"on_each_member's_sign": {"agree": 3, "disagree": 0}, "on_each_pair's_order": {"agree": 3, "disagree": 0}, "mean_difference": 0.107, "mean_absolute_difference_as_percent_of_the_mean_size": 12.0, "mean_absolute_difference_in_changes_between_members_as_percent_of_their_mean_size": 3.5}, "CCSD(T) against ωB97M-V": {"on_each_member's_sign": {"agree": 3, "disagree": 0}, "on_each_pair's_order": {"agree": 3, "disagree": 0}, "mean_difference": 0.167, "mean_absolute_difference_as_percent_of_the_mean_size": 18.7, "mean_absolute_difference_in_changes_between_members_as_percent_of_their_mean_size": 3.5}}}, {"quantity": "the peak of the total cross section for ionisation by electrons, in Å²", "methods_and_checks": ["The binary-encounter-Bethe (BEB) model, on PySCF's Hartree–Fock orbitals with its threshold moved to DFT's ionisation energy, or on G₀W₀'s levels from ωB97X-D3(BJ). Both have core potentials beyond Ne. On 1 measured peak cross section of a transition metal's compound, BEB on Hartree–Fock's levels is off by 0.30 Å² (2.0%), but that is too few to judge."], "members": [{"member": "LaBr3", "BEB on Hartree–Fock's levels": 17.2, "BEB on G₀W₀'s levels": 18.7}, {"member": "LaBr2(NH2)", "BEB on Hartree–Fock's levels": 15.9, "BEB on G₀W₀'s levels": 17.7}, {"member": "La(NH2)3", "BEB on Hartree–Fock's levels": 13.8, "BEB on G₀W₀'s levels": 15.7}], "agreement": {"BEB on G₀W₀'s levels against BEB on Hartree–Fock's levels": {"on_each_member's_sign": {"agree": 3, "disagree": 0}, "on_each_pair's_order": {"agree": 3, "disagree": 0}, "mean_difference": 1.73, "mean_absolute_difference_as_percent_of_the_mean_size": 11.1, "mean_absolute_difference_in_changes_between_members_as_percent_of_their_mean_size": 11.8}}}, {"quantity": "the mean static electronic polarisability, in Å³", "methods_and_checks": ["ωB97M-V without its VV10 term, in PySCF, with all electrons in x2c-TZVPPall and diffuse functions. The polarisability is the electronic part alone, from the dipole in small static fields. The check that follows covers only the members that are marked as within it. On 16 measured polarisabilities (of hydrides, halides, three metallocenes and OsO4), ωB97M-V is off by a mean of 0.31 Å³ (3.6%), which passes the limit of 6% that was set beforehand, as do its trends."], "members": [{"member": "LaBr3", "ωB97M-V": 16.7}, {"member": "LaBr2(NH2)", "ωB97M-V": 15.0}, {"member": "La(NH2)3", "ωB97M-V": 11.9}]}]}